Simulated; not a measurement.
{"formula": "Na2Ni3Cl8", "space_group": "R-3m", "property": "orbital make-up of the electronic states", "method": {"name": "r²SCAN+U (U = 2.4 eV on Ni), with Löwdin's projections of the states", "program": "our DFT code", "known_error": "In our tests on eleven compounds of Cr to Ni, VASP's U, which acts on other orbitals than our DFT code's, gave the d states 1 to 9 points more of the valence edge, in one made the lowest empty state another band's, and moved the d states' centre up by up to 0.4 eV and the anion's p down by up to 0.6 in the five where those were compared, while another choice of orbitals often changes a share by 10 to 60% of itself."}, "notes": ["Our DFT code projects the states on free atoms' orbitals, made orthogonal by Löwdin's method, and our own script averages over energy, so counts and shares are approximate.", "A shell's centre is the mean energy of the middle 80% of its filled states, over all its element's atoms, and its marks are the means around their 10% and 90% points. Its count includes its share of the bonds, so a formally empty shell has one too.", "Energies are from the valence-band top, and states are counted down to −12 eV, or −17 for Cl 3p. A shell may have gaps between its marks, so its centre is a mean and needn't be a level. Weight in a distant band can pull a mark far out, and the centre too.", "The U lowers the filled states of the shell that it acts on and raises the empty ones, so these figures depend on its size.", "The shares of the highest filled and the lowest empty state are means over any states that are degenerate with them. Those within 0.3 eV can differ, since a flatter band nearby can outweigh that state.", "The rest of the states lies in shells that aren't named, such as most elements' outer s, or in no orbital, as between the atoms. Most metals' empty p shells aren't projected on, so their neighbours' counts and shares take in part of that weight.", "The remaining notes are on the crystal's structure and ground state.", "In our tests on five chlorides and bromides, the gap in r²SCAN with a U was up to 1.5 eV too narrow.", "r²SCAN+U can choose the wrong magnetic order, or give one to a crystal that really has none."], "caution": "The crystal's structure or ground state is in some doubt; see the notes after the results.", "structure": {"cell": {"a": 7.116, "c": 19.34}, "sites": [["Na", "6c", 0, 0, 0.3402], ["Ni", "9d", 0.5, 0, 0.5], ["Cl", "6c", 0, 0, 0.0981], ["Cl", "18h", 0.1587, 0.8413, 0.2362]], "relaxed_in": "r²SCAN+U (U = 2.4 eV on Ni)", "starting_structure": "a calculated one, made by putting other elements into a structure from the Materials Project or the Crystallography Open Database and relaxing it with the learned potential PET-OMat"}, "values": {"filled_shells": {"Ni 3d": {"electrons_per_atom": 8.3, "centre_eV": -2.95, "lower_mark_eV": -4.9, "upper_mark_eV": -1.2}, "Cl 3p": {"electrons_per_atom": 5.6, "centre_eV": -1.81, "lower_mark_eV": -3.9, "upper_mark_eV": -0.4}}, "shares_within_0.3_eV_of_the_valence_band_top_percent": {"Cl 3p": 87, "Ni 3d": 12, "the rest": 1}, "shares_within_0.3_eV_of_the_conduction_band_bottom_percent": {"Ni 3d": 82, "Cl 3p": 15, "the rest": 3}, "shares_of_the_highest_filled_state_percent": {"Cl 3p": 84, "Ni 3d": 15}, "shares_of_the_lowest_empty_state_percent": {"Ni 3d": 84, "Cl 3p": 12, "the rest": 4}}, "ground_state": {"method": "r²SCAN+U", "program": "our DFT code", "energy_above_hull_meV_per_atom": 20, "magnetic_order": "antiferromagnetic", "kind_of_order_is_decided_in_this_method": false}, "notes_on_the_results": {"notes": ["The remaining notes are on the crystal's structure and ground state.", "The magnetic order is undecided, since the lowest states are too close to rank with confidence.", "The gap depends on the order: in r²SCAN+U and on the same k-points, another state, with a net moment of 6.0 μB per formula unit, has a gap that is 0.08 eV narrower."]}, "run_times": {"this_property": ["Our DFT code, r²SCAN+U single point with density of states (26 atoms, 4×4×4 k-mesh, 9×9×9 k-mesh for the density of states, spin-polarised): 39 s on 16 vCPUs (AMD EPYC)."]}}